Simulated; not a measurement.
{"formula": "RbEuSb", "space_group": "P4/nmm", "property": "Bader charges", "method": {"name": "r²SCAN+rVV10, with Bader's analysis of the density", "program": "our DFT code", "known_error": "In our tests on over 100 crystals, our DFT code's and VASP's mean charges of an element differed by 0.01 e in the median, and by about 0.3 e at most, in perchlorates, where our DFT code's match a calculation with all the electrons."}, "notes": ["A Bader charge is not an oxidation state: in a salt it's usually smaller, and in an alloy it also counts how the atoms share the space.", "Our own script averages the atoms' charges, and gives any maximum of the density on a bond between two like atoms of a non-metal or metalloid to those atoms.", "The values leave out spin–orbit coupling.", "The remaining notes are on the crystal's structure and ground state.", "r²SCAN can make the volume of a compound of divalent Eu 5% too small.", "r²SCAN puts europium's filled 4f states too high, so the real gap may be much wider than r²SCAN's.", "The ground state's two gaps alone don't show whether spin–orbit coupling has inverted the bands.", "With spin–orbit coupling a gap in r²SCAN+rVV10 is usually too narrow, unless the bands are inverted, so it needn't be nearer the real one than the gap without.", "r²SCAN+rVV10 can choose the wrong magnetic order, or give one to a crystal that really has none."], "caution": "The crystal's structure or ground state is in some doubt; see the notes after the results.", "structure": {"origin_choice": 2, "cell": {"a": 5.469, "c": 8.594}, "sites": [["Rb", "2c", 0.25, 0.25, 0.3689], ["Eu", "2a", 0.75, 0.25, 0], ["Sb", "2c", 0.25, 0.25, 0.7952]], "relaxed_in": "r²SCAN+rVV10", "starting_structure": "a calculated one from the Alexandria database"}, "values": {"mean_charges_e": {"Rb": 0.73, "Eu": 1.2, "Sb": -1.93}, "mean_basin_volumes_Å3": {"Rb": 35.1, "Eu": 25.9, "Sb": 66.5}}, "ground_state": {"method": "r²SCAN+rVV10", "program": "our DFT code", "energy_above_hull_meV_per_atom": 20, "magnetic_order": "ferromagnetic", "kind_of_order_is_decided_in_this_method": false}, "notes_on_the_results": {"notes": ["The remaining notes are on the crystal's structure and ground state.", "The magnetic order is undecided, since the lowest states are too close to rank with confidence.", "The gap depends on the order: in r²SCAN+rVV10 and on the same k-points, another state, with opposed spins and no net moment, has a gap that is 0.11 eV wider."]}, "run_times": {"this_property": ["Our DFT code, r²SCAN+rVV10 single point with Bader charges (6 atoms, 256 k-points, spin-polarised): 1.7 min on 4 vCPUs (Intel Xeon)."]}}